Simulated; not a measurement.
{"material": "Zn0.67Mg0.33O with Ti on 2.08% of the cation sites and compensating vacancies on 2.08% of the cation sites, stress-free", "wanted": "its permittivity, stiffness and piezoelectric constants", "series": ["Zn0.67Mg0.33O with 1 X on cation sites and 1 cation vacancy, in a cell of 48 formula units, stress-free: the element X changes", "Zn0.67Mg0.33O with n Ti on cation sites and n cation vacancies, in a cell of 48 formula units, stress-free: the number n changes"], "method": "Plane-wave PAW DFT in our DFT code, at 0 K, in a neutral periodic cell of 48 formula units, Zn30Mg16TiO48, with a smooth cutoff centred at 570 eV (510 in HSE06). Structures were searched with the learned potential PET-MAD, and relaxed on the forces of r²SCAN+rVV10. The cations are in one fixed quasi-random arrangement. Vacancies and guest anions are on the lowest sites that a search of the stress-free phase found. The cell's a and c are relaxed, and it keeps its hexagonal shape. Values in r²SCAN, PBEsol, LDA and HSE06 are each relaxed again in that functional, on its own lattice. Gaps are between the last filled and the first empty level on four k-points that include Γ, after a search for lower electronic states. Optical permittivities and Born charges are by perturbation theory, on k-points that our DFT code refines. The ions' harmonic response, the stiffness and the Berry phases are by finite differences on a shifted 2×2×2 k-mesh, and in HSE06 on those four points.", "definitions": "Permittivities are relative and at fixed strain, stiffnesses are at fixed field, and piezoelectric constants are the proper ones. All are those of one domain, with no part from moving walls, hopping defects or a change of phase. Axis 3 is c, from a cation to the anion that it bonds along c, and the tensors are averaged about it. d33f = e33/C33 and e31f = e31 − e33·C13/C33 are a clamped film's, kt² = e33²/(e33² + ε₀·ε33·C33), and the sound speed is the longitudinal one at open circuit. The effective polar frequency is that at which one vibration with all the Born charges' strength would give the ions' part of the permittivity. The shifts are means along axis 3, for a field or a strain along it, and linearity is tested only there. Coordinations are Hoppe's effective ones.", "known_errors": ["Mean errors of r²SCAN+rVV10 against measurements at room temperature, with marks that were set beforehand: undoped wurtzites' stiffness, 5% on 15 values (mark 10%); undoped wurtzites' piezoelectric constants, 17% on 6 values (mark 20%); undoped wurtzites' static permittivity, 8% on 5 values (mark 15%); d33 in wurtzite alloys other than AlScN, 57% on 4 values (mark 30%), which misses; their gain in d33, 37% on 6 changes with doping (mark 50%); wurtzites' optical permittivity, 12% on 11 values (mark 10%) and 37% on 5 changes with doping (mark 50%), which misses.", "For ZnO and its alloys alone, the sizes were off by these amounts: static permittivity +12 to +18% (2 values); constants e +9 to +43% (3 values); constants d +71 to +122% (2 values); stiffness −19 to +14% (5 values); optical permittivity +13 to +20% (7 values).", "Most alloys' measured values are films' or resonators', and laboratories differ by up to about half, so that error may not all be the method's. Strained films, GaN's piezoelectric constants and hosts other than AlN, GaN and ZnO weren't checked against measurements.", "Against denser k-meshes, in three alloys, the semilocal permittivities, stiffnesses and e33 moved by 0.2% at most, and the shears' e by under 2%.", "In 8 polar cells VASP, along our DFT code's patterns of shifts, differed on average by 12.6% in the ions' part of ε33, 1.2% in e33 and 0.3% in C33.", "In 12 nitride alloys, the standard deviation between two or three quasi-random arrangements was 0 to 8% in e33, 1 to 12% in d33f and 0 to 5% in ε33."], "phases": {"wurtzite": {"static_permittivity_33": {"r²SCAN+rVV10": 8.76, "r²SCAN": 8.82, "PBEsol": 9.52, "LDA": 9.03, "HSE06": 8.54}, "static_permittivity_11": {"r²SCAN+rVV10": 7.44, "r²SCAN": 7.53, "PBEsol": 8.19, "LDA": 7.77, "HSE06": 7.25}, "optical_permittivity_33": {"r²SCAN+rVV10": 3.72, "r²SCAN": 3.68, "PBEsol": 4.16, "LDA": 4.08, "HSE06": 3.37}, "optical_permittivity_11": {"r²SCAN+rVV10": 3.64, "r²SCAN": 3.61, "PBEsol": 4.06, "LDA": 3.98, "HSE06": 3.31}, "e33_C_per_m2": {"r²SCAN+rVV10": 1.49, "r²SCAN": 1.4, "PBEsol": 1.4, "LDA": 1.51, "HSE06": 1.27}, "e31_C_per_m2": {"r²SCAN+rVV10": -0.6, "r²SCAN": -0.57, "PBEsol": -0.57, "LDA": -0.61, "HSE06": -0.53}, "e15_C_per_m2": {"r²SCAN+rVV10": -0.44, "r²SCAN": -0.42, "PBEsol": -0.42, "LDA": -0.45, "HSE06": -0.38}, "d33_pm_per_V": {"r²SCAN+rVV10": 18.4, "r²SCAN": 16.3, "PBEsol": 17.2, "LDA": 17.9, "HSE06": 13.8}, "d31_pm_per_V": {"r²SCAN+rVV10": -7.8, "r²SCAN": -7.0, "PBEsol": -7.4, "LDA": -7.7, "HSE06": -5.8}, "d15_pm_per_V": {"r²SCAN+rVV10": -10.6, "r²SCAN": -9.8, "PBEsol": -10.8, "LDA": -11.1, "HSE06": -8.4}, "d33f_pm_per_V": {"r²SCAN+rVV10": 8.96, "r²SCAN": 8.32, "PBEsol": 8.64, "LDA": 8.66, "HSE06": 7.5}, "e31f_C_per_m2": {"r²SCAN+rVV10": -1.5, "r²SCAN": -1.37, "PBEsol": -1.38, "LDA": -1.52, "HSE06": -1.21}, "thickness_coupling_kt2_percent": {"r²SCAN+rVV10": 14.7, "r²SCAN": 13.0, "PBEsol": 12.6, "LDA": 14.1, "HSE06": 11.2}, "C33_GPa": {"r²SCAN+rVV10": 167, "r²SCAN": 168, "PBEsol": 162, "LDA": 175, "HSE06": 169}, "C11_GPa": {"r²SCAN+rVV10": 196, "r²SCAN": 195, "PBEsol": 186, "LDA": 201, "HSE06": 198}, "C12_GPa": {"r²SCAN+rVV10": 118, "r²SCAN": 114, "PBEsol": 109, "LDA": 122, "HSE06": 109}, "C13_GPa": {"r²SCAN+rVV10": 101, "r²SCAN": 97, "PBEsol": 94, "LDA": 105, "HSE06": 91}, "C44_GPa": {"r²SCAN+rVV10": 41, "r²SCAN": 42, "PBEsol": 39, "LDA": 41, "HSE06": 45}, "sound_speed_along_c_km_per_s": {"r²SCAN+rVV10": 6.48, "r²SCAN": 6.47, "PBEsol": 6.34, "LDA": 6.52, "HSE06": 6.45}, "gap_eV": {"r²SCAN+rVV10": 1.77, "r²SCAN": 1.8, "PBEsol": 1.23, "LDA": 1.35, "HSE06": 2.95}, "lattice_constants_A": {"r²SCAN+rVV10": [3.25, 5.138], "r²SCAN": [3.258, 5.16], "PBEsol": [3.256, 5.164], "LDA": [3.216, 5.099], "HSE06": [3.265, 5.174]}, "what_explains_them_in_r²SCAN+rVV10": {"c_over_a": 1.581, "mean_u": 0.3897, "least_and_most_buckling_of_a_column_A": [-0.06, 0.65], "volume_per_cation_site_A3": 23.5, "density_g_per_cm3": 4.661, "by_element": {"Zn": {"coordination": 4.0, "bond_A": 1.969, "bader_charge_e": 1.28, "born_charge_11_33_e": [2.02, 2.06], "shift_against_O_pm_per_MV_per_cm": 0.33, "shift_against_O_pm_per_percent_of_strain": 1.37}, "Mg": {"coordination": 4.0, "bond_A": 1.963, "bader_charge_e": 1.74, "born_charge_11_33_e": [1.9, 1.98], "shift_against_O_pm_per_MV_per_cm": 0.31, "shift_against_O_pm_per_percent_of_strain": 1.43}, "Ti": {"coordination": 3.9, "bond_A": 1.837, "bader_charge_e": 2.23, "born_charge_11_33_e": [3.49, 3.94], "shift_against_O_pm_per_MV_per_cm": 0.38, "shift_against_O_pm_per_percent_of_strain": 2.0}, "O": {"coordination": 3.9, "bond_A": 1.962, "bader_charge_e": -1.42, "born_charge_11_33_e": [-1.96, -2.03]}}, "largest_shear_stress_that_the_held_shape_leaves_GPa": 0.2, "vacancies'_and_guest_anions'_sites": [{"what": "cation vacancy", "bonded_sites": ["O", "O", "O", "O"], "nearest_dopant_A": 3.2}], "effective_polar_frequency_11_33_per_cm": [433, 389], "ions'_part_of_the_permittivity_33": {"linear": 5.04, "between fields of ±1 MV/cm": 5.05}, "with_the_ions_clamped": {"e33_C_per_m2": -0.47, "C33_GPa": 284}, "ions'_part_of_e33_C_per_m2": {"linear": 1.96, "between strains of ±0.5%": 1.96}}}}, "changes": {"from": "ZnO with Mg on 33.3% of the cation sites, stress-free", "the wurtzite phase's static permittivity along c": {"r²SCAN+rVV10": 0.54, "r²SCAN": 0.5, "PBEsol": 0.5, "LDA": 0.54, "HSE06": 0.48, "methods_agree_on_the_sign": "yes"}, "the wurtzite phase's e33, in C/m²": {"r²SCAN+rVV10": 0.04, "r²SCAN": 0.01, "PBEsol": 0.02, "LDA": 0.06, "HSE06": -0.04, "methods_agree_on_the_sign": "no"}, "the wurtzite phase's d33 with its plane clamped, in pm/V": {"r²SCAN+rVV10": 1.61, "r²SCAN": 1.28, "PBEsol": 1.38, "LDA": 1.64, "HSE06": 0.85, "methods_agree_on_the_sign": "yes"}, "the wurtzite phase's thickness coupling kt², in %": {"r²SCAN+rVV10": 1.9, "r²SCAN": 1.3, "PBEsol": 1.4, "LDA": 2.2, "HSE06": 0.3, "methods_agree_on_the_sign": "yes"}, "the wurtzite phase's C33, in GPa": {"r²SCAN+rVV10": -30, "r²SCAN": -29, "PBEsol": -28, "LDA": -31, "HSE06": -29, "methods_agree_on_the_sign": "yes"}}, "r²SCAN+rVV10_structure_of_the_wurtzite_phase": {"cell_A": [[9.75, 0.0, 0.0], [0.0, 11.258, 0.0], [0.0, 0.0, 10.277]], "fractional_positions": {"Zn": "0.0002 0.0016 0.9983; 0.1701 0.2475 0.0007; 0.9994 0.1642 0.2516; 0.9965 0.9997 0.5000; 0.1666 0.2522 0.5017; 0.0001 0.1687 0.7498; 0.1715 0.4164 0.7526; 0.1664 0.9244 0.2554; 0.9979 0.4956 0.5032; 0.0026 0.6652 0.7553; 0.1653 0.9169 0.7513; 0.3344 0.1673 0.2540; 0.5021 0.4169 0.2548; 0.5006 0.2488 0.5028; 0.3375 0.5020 0.0031; 0.4982 0.7526 0.9991; 0.5014 0.9176 0.2538; 0.5047 0.7493 0.4999; 0.4999 0.9160 0.7503; 0.8315 0.2468 0.9993; 0.6660 0.1640 0.2527; 0.6700 0.9942 0.5003; 0.8319 0.2478 0.5006; 0.6659 0.1675 0.7505; 0.8314 0.4169 0.7510; 0.6629 0.4980 0.0004; 0.8319 0.9184 0.2546; 0.6682 0.5044 0.4996; 0.6642 0.6661 0.7478; 0.8340 0.9199 0.7479", "Mg": "0.1702 0.4140 0.2514; 0.0006 0.4954 0.9944; 0.1688 0.7520 0.9970; 0.1601 0.7512 0.5018; 0.3329 0.0011 0.0003; 0.4990 0.2517 0.0012; 0.3324 0.9992 0.5024; 0.3329 0.1656 0.7508; 0.5002 0.4170 0.7485; 0.3387 0.6684 0.2567; 0.3337 0.5019 0.5008; 0.3332 0.6665 0.7498; 0.6664 0.0016 0.9987; 0.8280 0.4125 0.2510; 0.8329 0.7511 0.9640; 0.6644 0.6681 0.2473", "Ti": "0.9990 0.6660 0.2414", "O": "0.0008 0.9984 0.1911; 0.1662 0.2497 0.1938; 0.0018 0.1691 0.4433; 0.1671 0.4183 0.4414; 0.0015 0.0022 0.6932; 0.1681 0.2510 0.6943; 0.0015 0.1689 0.9425; 0.1694 0.4160 0.9469; 0.9990 0.5049 0.1924; 0.1599 0.7455 0.1942; 0.0145 0.6555 0.4133; 0.1666 0.9158 0.4442; 0.0019 0.4999 0.6948; 0.1650 0.7488 0.6932; 0.0066 0.6623 0.9577; 0.1680 0.9168 0.9445; 0.3328 0.0000 0.1925; 0.4998 0.2504 0.1927; 0.3321 0.1654 0.4458; 0.4978 0.4144 0.4464; 0.3319 0.9999 0.6935; 0.4981 0.2502 0.6959; 0.3355 0.1659 0.9421; 0.4978 0.4155 0.9402; 0.3326 0.5028 0.1973; 0.4976 0.7528 0.1916; 0.3263 0.6689 0.4461; 0.4974 0.9179 0.4447; 0.3345 0.5012 0.6921; 0.4982 0.7499 0.6940; 0.3314 0.6676 0.9421; 0.4990 0.9193 0.9432; 0.6659 0.9989 0.1897; 0.8337 0.2485 0.1927; 0.6652 0.1658 0.4438; 0.8341 0.4153 0.4409; 0.6658 0.0011 0.6942; 0.8331 0.2508 0.6931; 0.6637 0.1679 0.9436; 0.8331 0.4154 0.9447; 0.6679 0.4993 0.1926; 0.8434 0.7438 0.1868; 0.6502 0.6586 0.4314; 0.8350 0.9253 0.4385; 0.6667 0.4993 0.6933; 0.8346 0.7496 0.7538; 0.6600 0.6637 0.9497; 0.8332 0.9238 0.9471"}}, "run_times": ["one phase's search with PET-MAD, and its r²SCAN+rVV10 relaxations in our DFT code, 2 runs (95 atoms): 244 to 359 s each on 8 vCPUs (Intel Xeon).", "r²SCAN+rVV10 relaxations and responses to fields and strains, for 1 phase, in our DFT code (95 atoms): 3,999 s on 16 vCPUs (AMD EPYC).", "the phases relaxed again in r²SCAN, in our DFT code, with steps from PET-MAD (95 atoms): 282 s on 8 vCPUs (Intel Xeon).", "r²SCAN relaxations and responses to fields and strains, for 1 phase, in our DFT code (95 atoms): 3,631 s on 16 vCPUs (AMD EPYC).", "the phases relaxed again in PBEsol, in our DFT code, with steps from PET-MAD (95 atoms): 262 s on 8 vCPUs (Intel Xeon).", "PBEsol relaxations and responses to fields and strains, for 1 phase, in our DFT code (95 atoms): 2,418 s on 16 vCPUs (Intel Xeon).", "the phases relaxed again in LDA, in our DFT code, with steps from PET-MAD (95 atoms): 291 s on 8 vCPUs (Intel Xeon).", "LDA relaxations and responses to fields and strains, for 1 phase, in our DFT code (95 atoms): 5,813 s on 16 vCPUs (Intel Xeon).", "HSE06 relaxations and responses to fields and strains, for 1 phase, in our DFT code (95 atoms): 22,917 s on 16 vCPUs (Intel Xeon)."]}